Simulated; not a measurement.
{"formula": "PaTa6Cl18", "space_group": "R-3", "property": "magnetic ground state among collinear orders", "method": {"name": "r²SCAN+rVV10", "program": "dft", "known_error": "On compounds of Ce, Yb and the actinides in our tests, it told rightly whether a magnet has a net moment or is an antiferromagnet in 29 of 41, and gave moments to 30 of 43 that have no magnetic order. Its competing phases and elements may have used any of our builds. Put on one zero, their energies agreed within 0.13 meV per atom in nine of ten, but about one magnetic run in fifty ended in another state."}, "notes": ["The moments are spins alone, and a site's is that within a sphere whose radius is about 0.4 of its atom's shortest bond.", "The values with spin–orbit coupling rest on a further run, with no atom moved and the spins started along c. All the others leave it out.", "Few compounds of Pa have been made, so a missing competing phase is likelier than usual.", "A partly filled 5f shell has several states in r²SCAN, and a calculation can end in one that is up to 0.1 eV per atom above the lowest, with another gap and another ranking of the magnetic orders.", "The moments on protactinium are the spins alone, without the orbital moment, which opposes the spin and is usually as large or larger. The real moments on protactinium, and their order, may be quite different, or they may vanish.", "r²SCAN puts the filled 5f levels of protactinium too high and the empty ones too low, so the real gap may be much wider than r²SCAN's, as it was by 1.5 to 2 eV in our tests of three dioxides.", "With spin–orbit coupling a gap in r²SCAN+rVV10 is usually too narrow, so it needn't be nearer the real one than the gap without."], "caution": "Some of these results are doubtful; see the notes after them.", "values": {"magnetic_order": "ferromagnetic", "kind_of_order_is_decided_in_this_method": false, "net_moment_μB_per_formula_unit": 1.0, "magnetisation_T": 0.018, "site_moments_μB": {"Pa": 0.93}, "with_spin_orbit": {"sizes_of_spin_moments_μB": {"Pa": 0.86}, "net_spin_moment_μB_per_formula_unit": 0.93}, "without_it_on_the_same_k_points": {"sizes_of_spin_moments_μB": {"Pa": 0.93}, "net_spin_moment_μB_per_formula_unit": 1.0}}, "structure": {"cell": {"a": 9.293, "c": 25.458}, "sites": [["Pa", "3a", 0, 0, 0], ["Ta", "18f", 0.0394, 0.1935, 0.5457], ["Cl", "18f", 0.0323, 0.248, 0.9398], ["Cl", "18f", 0.056, 0.2486, 0.1673], ["Cl", "18f", 0.0472, 0.2319, 0.3901]], "relaxed_in": "r²SCAN+rVV10", "starting_structure": "a guess, made by putting other elements into another crystal's structure, and relaxing or resizing it with learned potentials"}, "ground_state": {"method": "r²SCAN+rVV10", "program": "dft", "energy_above_hull_meV_per_atom": 0}, "notes_on_the_results": {"notes": ["The magnetic order is undecided, since the lowest states are too close to rank with confidence. One of them has opposed spins and no net moment, and the values are for another. The spins lie 9.3 Å or more apart and hardly couple, so they would be paramagnetic at all but the lowest temperatures.", "This is the lowest state found from five collinear starts. With the full k-points, and relaxed only where that promised a gain, the best other state, in which the share of Pa–Pa pairs that are opposed is none at 9.29 Å and all at 10.04 Å, lies within 0.1 meV per Pa of it."]}}